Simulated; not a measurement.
{"formula": "FeTiO3", "space_group": "R-3", "property": "the elastic constants, and the bulk, shear and Young's moduli, in HSE06", "method": {"name": "small strains in HSE06, starting from the crystal as relaxed in HSE06", "program": "dft", "run_in": "HSE06", "as_run": ["The DFT code strained the relaxed crystal in HSE06. Its stresses aren't corrected for its coarse k-mesh, since we make no such correction for a magnetic insulator."], "in_general": "The crystal is relaxed in HSE06, with D3 dispersion if its ground state is in HSE06+D3 or has layers, chains or molecules, and strained slightly along each independent direction, in its magnetic order. Each cell's atoms are relaxed on a coarse k-mesh, and r²SCAN's change of stress on a fine one corrects for that, except in magnetic, correlated or nearly gapless insulators. The moduli are Hill's means at 0 K. The DFT code relaxes the crystal and each strained cell's atoms, and gives the stresses. Our own scripts combine them and fit the constants."}, "notes": ["The DFT code strained the relaxed crystal in HSE06. Its stresses aren't corrected for its coarse k-mesh, since we make no such correction for a magnetic insulator."], "values": {"bulk_modulus_in_HSE06_in_GPa": 186, "shear_modulus_in_HSE06_in_GPa": 67, "Young's_modulus_in_HSE06_in_GPa": 180}, "structure": {"cell": {"a": 5.077, "c": 14.128}, "sites": [["Fe", "6c", 0, 0, 0.1452], ["Ti", "6c", 0, 0, 0.3538], ["O", "18f", 0.0157, 0.3738, 0.9222]], "relaxed_in": "HSE06", "starting_structure": "a measured one from the Crystallography Open Database"}, "notes_on_the_results": {"notes": ["Elastic constants in GPa (atoms relaxed under strains of about 1%, x along a and y in the plane of a and b, averaged over magnetic domains): C₁₁ = 322, C₁₂ = 169, C₁₃ = 117, C₃₃ = 255, C₄₄ = 51.7, C₁₄ = 2.4, C₁₅ = 5.8.", "A polycrystal, by Hill's mean: bulk modulus 186 GPa, shear modulus 67.1 GPa, Young's modulus 180 GPa, Poisson's ratio 0.34."]}, "run_times": {"this_calculation": ["HSE06 relaxation in a fixed cell for the elastic constants, 13 runs (10 atoms, 100 k-points, spin-polarised): from 14 min (5 steps) to 39 min (9 steps) on 16 vCPUs, summing to 5.5 h."]}}